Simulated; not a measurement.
{"formula": "AcAl(PO4)2", "space_group": "C2/m", "property": "electric field gradients and quadrupole couplings", "method": {"name": "r²SCAN", "program": "dft", "known_error": "In our tests on 74 crystals, 83 quadrupole couplings of various elements lay typically 10% from the measured ones, and within 25% four times in five, though small ones can be far off."}, "notes": ["The gradients are for atoms at rest. Vzz is the tensor's principal value of largest size. A coupling is the size of eQVzz/h, for the isotope's tabulated quadrupole moment Q (Stone, IAEA, INDC(NDS)-0833, 2021). A site's number counts its element's sites in the structure's order.", "We haven't compared a gradient at Ac with measurement, so the known error doesn't cover it.", "The values leave out spin–orbit coupling.", "The remaining notes are on the crystal's structure and ground state.", "The gap in r²SCAN is typically 20 to 30% too narrow, by our tests."], "values": {"sites": {"Al": {"Vzz_1e21_V_per_m2": -1.93, "asymmetry": 0.04, "Vzz_axis": "towards a neighbouring O", "isotope": "27Al", "quadrupole_coupling_size_MHz": 6.83, "highest_NQR_line_MHz": 2.05}, "Ac": {"Vzz_1e21_V_per_m2": -42.6, "asymmetry": 0.04}, "P": {"Vzz_1e21_V_per_m2": -1.45, "asymmetry": 0.19}, "O1": {"Vzz_1e21_V_per_m2": 10.4, "asymmetry": 0.3, "isotope": "17O", "quadrupole_coupling_size_MHz": 6.46, "highest_NQR_line_MHz": 1.9}, "O2": {"Vzz_1e21_V_per_m2": 7.57, "asymmetry": 0.0, "isotope": "17O", "quadrupole_coupling_size_MHz": 4.69, "highest_NQR_line_MHz": 1.41}, "O3": {"Vzz_1e21_V_per_m2": 8.95, "asymmetry": 0.37, "isotope": "17O", "quadrupole_coupling_size_MHz": 5.54, "highest_NQR_line_MHz": 1.62}}}, "structure": {"cell": {"a": 8.018, "b": 5.112, "c": 7.297, "beta": 94.46}, "sites": [["Al", "2a", 0, 0, 0], ["Ac", "2c", 0, 0, 0.5], ["P", "4i", 0.3656, 0, 0.2075], ["O", "4i", 0.2233, 0, 0.0624], ["O", "4i", 0.3137, 0, 0.408], ["O", "8j", 0.0251, 0.2529, 0.8095]], "relaxed_in": "r²SCAN", "starting_structure": "a calculated one from the Alexandria database"}, "ground_state": {"method": "r²SCAN", "program": "dft", "energy_above_hull_meV_per_atom": 13, "magnetic_order": "none"}, "notes_on_the_results": {"notes": ["By Löwdin's projections, Al's p orbital along the axis of Vzz holds 0.42 electrons, and the two across it 0.41 each on average. These counts move charge from anions to cations, so they compare only between sites with like neighbours, and to about 0.03 electron. In our tests an imbalance of under 0.2 electron followed the gradient poorly."]}, "run_times": {"this_property": ["r²SCAN single point with electric field gradients (12 atoms, 288 k-points): 38 s on 4 vCPUs (Intel Xeon).", "r²SCAN single point (12 atoms, 288 k-points): 48 s on 4 vCPUs (Intel Xeon).", "Together these used 5.7 vCPU-minutes."]}}